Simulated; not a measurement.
{"formula": "Li2Ag4InGa", "space_group": "P4/mmm", "property": "plasma frequency and Fermi velocity", "method": {"name": "r²SCAN", "program": "The DFT code and BoltzTraP2 26.3.1", "known_error": "In our tests on 28 metals, its plasma frequencies missed the measured ones by 13% in the median and were mostly too high, most of all in the magnets Fe and FeSn, at 1.7 and 2.6 times the measured."}, "notes": ["BoltzTraP2 interpolated the bands from 360 irreducible k-points. The sums over the Fermi surface are at 300 K, without spin–orbit coupling. The plasma frequency is Drude's, unscreened. All electrons are taken to have one mean free path λ, which isn't calculated. Correlations that make electrons heavier are left out."], "structure": {"cell": {"a": 4.451, "c": 6.741}, "sites": [["Li", "1a", 0, 0, 0], ["Li", "1d", 0.5, 0.5, 0.5], ["Ag", "4i", 0, 0.5, 0.2314], ["In", "1b", 0, 0, 0.5], ["Ga", "1c", 0.5, 0.5, 0]], "relaxed_in": "r²SCAN", "starting_structure": "a calculated one from the Open Quantum Materials Database"}, "values": {"plasma_frequency_eV": 7.72, "rms_fermi_velocity_1e5_m_per_s": 12.1, "resistivity_times_mean_free_path_1e-16_ohm_m2": 10.3, "lowest_plasma_frequency_eV": 7.4, "highest_plasma_frequency_eV": 7.88, "resistivity_times_mean_free_path_along_best_axis_1e-16_ohm_m2": 9.8, "resistivity_times_mean_free_path_along_worst_axis_1e-16_ohm_m2": 11.3}, "ground_state": {"method": "r²SCAN", "program": "dft", "energy_above_hull_meV_per_atom": 0, "magnetic_order": "none"}, "notes_on_the_results": {"notes": ["The plasma frequency is 7.88 eV in the ab plane and 7.40 along c, with a root mean square of 7.72. On their own k-mesh, these sums have 0.26 states per eV and atom at the Fermi level.", "The resistivity times λ is 9.80 × 10⁻¹⁶ Ω m² in the ab plane and 11.3 along c, with a harmonic mean of 10.3."]}, "run_times": {"this_property": ["r²SCAN single point with band energies, 2 runs (8 atoms, 384 k-points): 25 s (bands at 72 k-points) and 27 s (bands at 160 k-points) on 4 vCPUs (Intel Xeon).", "r²SCAN single point with band energies, 3 runs (8 atoms, 384 k-points): from 12 s (bands at 360 k-points) to 19 s (bands at 320 k-points) on 16 vCPUs (Intel Xeon), summing to 43 s.", "BoltzTraP2, band interpolation and Boltzmann transport, 3 runs (8 atoms, 5 bands): from 10 s (160 irreducible k-points) to 16 s (360 irreducible k-points) on 4 vCPUs (AMD EPYC), summing to 37 s.", "Together these used 17 vCPU-minutes."]}}